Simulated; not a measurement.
{"material": "NbNi₃ on AlGaN₂(0001)", "family": "contacts to nitride semiconductors", "design": {"semiconductor": "AlGaN2", "face": "(0001)", "contact": "NbNi3"}, "name": "NbNi₃ on AlGaN₂(0001)", "semiconductor": "AlGaN2", "semiconductor_face": "(0001)", "contact": "NbNi3", "contact_structure": "relaxed from COD 1522733", "contact_space_group": "Pmmn", "spin": "none, so any magnetic order is left out", "terminating_element": null, "segregated_element": null, "method": "Periodic cells of alternating semiconductor and contact, each with two interfaces and its own orientation of the contact, which takes the strain. The learned potential PET-MAD chose each cell's endings and arrangement. Our DFT code then relaxed all but the semiconductor's middle in r²SCAN (PAW, 480 eV). A barrier joins r²SCAN's Fermi level to the bulk's HSE06 band edges through the electrostatic potential in that middle, with spin–orbit coupling in the valence edge. It is the named face's, and the interface energy is the mean of that face's and the opposite one's. The interface energy is against the bulk semiconductor and the strained contact, whose strain energy is the learned potential's, at the chemical potentials given, which are in the middle of any range that is left free, and against the pure element for any added atoms. That with no reservoir has each cell at the potentials that favour it least, of those that the two crystals allow with the difference between the two mixed elements held as given. A relaxation has settled once its forces are under 0.12 eV/Å and the next step promises under 0.03 eV, or once they are under 0.35 eV/Å and two steps have gained under 0.03 eV.", "check_against_measurements": {"summary": "This method failed its comparison with measurements on such contacts. Against published electron barriers of 13 contacts on GaN and AlN, it was 1.16 eV off (root mean square), though studies of n-type and p-type layers differ by more than that among themselves. Within one study, the difference between two contacts was 1.00 eV off, which is worse than the 0.42 eV of predicting none. AlGaN₂, BN, most compounds and interface energies are unchecked. That comparison came before the search was made to favour stoichiometric faces, and a rerun of most of its cases was still worse than predicting none. The calculated gaps of GaN and AlN are 3.15 and 5.61 eV, against a measured 3.43 (Liu et al., MRS Proceedings) and 6.02 (Physical Review B 82, 075208, 2010). So these values are this method's, and aren't known to be a real contact's.", "properties": {}}, "notes": ["across this face the ordered alloy is a stack of pure planes, and each face is tried with only three of its four endings, so which parent compound's layer the contact meets, and a surplus of up to a plane, needn't be a preference", "on this polar face the barrier is rough, as the potential's slope in the semiconductor's middle is followed in a straight line to the face", "every interface is clean and at 0 K; the search lets the outer 3 to 4 Å of each crystal mix, which for a reactive metal can take up most or all of the contact, as that may be only 11 Å thick", "the search is short and can miss the lowest arrangement, and the barriers have no image lowering or band bending", "the k-mesh is shifted to leave out the zone's centre, so states at a band's very edge aren't sampled; a negative barrier means that the Fermi level lies in the band, and its size is rough", "VASP supplied the band edges' small steps from the k-mesh to the true extrema, and the spin–orbit shift", "the two mixed elements' chemical potentials differ as the energies of formation of AlN and GaN do, or as nearly as the contact allows", "in choosing the cells, any more or less N than a stoichiometric face has was priced at whichever end of the semiconductor's range of chemical potentials favours it least", "AlGaN₂ is an ordered crystal, which stands for the alloy with equal parts", "the search could add or remove outer atoms, so the element that meets the contact needn't be the one that usually ends this face"], "electron_barrier_eV": 1.82, "hole_barrier_eV": 2.37, "hse06_band_gap_eV": 4.18, "interface_energy_J_per_m2": 2.09, "interface_energy_with_no_reservoir_J_per_m2": 2.19, "values_are": "means over the cells", "cells_without_a_result": 0, "barrier_standard_error_eV": 0.63, "barrier_standard_error_is": "from these cells' scatter", "chemical_potentials_against_the_elements_eV": {"Al": -2.6, "Ga": -0.65, "N": -0.65, "Nb": -0.56, "Ni": -0.19}, "cells": [{"contact_face": "(011)", "contact_strains_percent": [6.3, -1.3], "area_angstrom2": 60.0, "formula": "Al28Ga35N63Nb16Ni44", "electron_barrier_eV": 2.45, "hole_barrier_eV": 1.73, "interface_energy_J_per_m2": 1.95, "rough_electron_barrier_at_the_opposite_face_eV": 1.52, "k_mesh": [4, 4, 1], "largest_force_eV_per_angstrom": 0.108, "relaxation_settled": true, "thickest_mixed_layer_angstrom": 0.0, "contact_atoms": 60, "contact_atoms_over_3.6_angstrom_from_the_semiconductors": 38, "structure_from_the_learned_potential": {"lattice_angstrom": [[-1.573, 8.172, 0.0], [-6.291, -5.448, 0.0], [-2.397, -0.523, 35.926]], "species": ["Ni", "Ni", "Ni", "Ni", "Ni", "Ni", "Ni", "Ni", "Ni", "Nb", "Nb", "Ni", "Nb", "Ni", "Nb", "Ni", "N", "N", "N", "N", "N", "N", "N", "Ga", "Ga", "Ga", "Ga", "Ga", "Ga", "Ga", "N", "N", "N", "N", "N", "N", "N", "Al", "Al", "Al", "Al", "Al", "Al", "Al", "N", "N", "N", "N", "N", "N", "N", "Ga", "Ga", "Ga", "Ga", "Ga", "Ga", "Ga", "N", "N", "N", "N", "N", "N", "N", "Al", "Al", "Al", "Al", "Al", "Al", "Al", "N", "N", "N", "N", "N", "N", "N", "Ga", "Ga", "Ga", "Ga", "Ga", "Ga", "Ga", "N", "N", "N", "N", "N", "N", "N", "Al", "Al", "Al", "Al", "Al", "Al", "Al", "N", "N", "N", "N", "N", "N", "N", "Ga", "Ga", "Ga", "Ga", "Ga", "Ga", "Ga", "N", "N", "N", "N", "N", "N", "N", "Al", "Al", "Al", "Al", "Al", "Al", "Al", "N", "N", "N", "N", "N", "N", "N", "Ga", "Ga", "Ga", "Ga", "Ga", "Ga", "Ga", "Ni", "Ni", "Ni", "Ni", "Ni", "Ni", "Nb", "Nb", "Nb", "Nb", "Ni", "Ni", "Ni", "Ni", "Ni", "Ni", "Ni", "Ni", "Ni", "Ni", "Ni", "Ni", "Nb", "Nb", "Nb", "Nb", "Ni", "Ni", "Ni", "Ni", "Ni", "Ni", "Ni", "Ni", "Ni", "Ni", "Ni", "Ni", "Nb", "Nb", "Nb", "Nb", "Ni", "Ni"], "cartesian_positions_angstrom": [[-2.241, 3.043, -14.932], [-1.564, -1.064, -14.698], [-4.207, 4.706, -14.465], [-3.411, 0.794, -14.457], [-6.168, -1.968, -13.88], [-6.888, 2.144, -13.823], [-1.636, 5.245, -13.765], [-0.867, 1.174, -13.718], [-3.616, -1.474, -13.227], [-5.582, 0.213, -12.716], [-4.681, -3.613, -12.656], [-4.573, 2.599, -12.614], [-2.09, 2.953, -12.458], [-3.558, 5.021, -12.303], [-2.39, 7.245, -12.224], [-2.86, 0.531, -12.234], [-6.237, 0.01, -10.691], [-4.757, -2.827, -10.64], [-4.723, 2.731, -10.581], [-1.632, 8.106, -10.482], [-1.586, 2.773, -10.488], [-3.116, 5.544, -10.494], [-3.13, 0.018, -10.414], [-4.708, -0.978, -9.948], [-6.267, 1.816, -9.904], [-4.711, 4.534, -9.89], [-6.323, -3.668, -9.882], [-1.532, 4.617, -9.883], [-3.197, 1.838, -9.81], [-1.65, -0.888, -9.642], [-4.722, -0.926, -7.962], [-6.285, 1.81, -7.938], [-6.294, -3.643, -7.93], [-1.559, 4.556, -7.932], [-4.713, 4.542, -7.926], [-3.151, 1.827, -7.874], [-1.58, -0.911, -7.777], [-4.719, -2.728, -7.335], [-1.565, 2.73, -7.326], [-6.278, -0.002, -7.331], [-4.726, 2.731, -7.312], [-7.843, 2.726, -7.294], [-3.179, 0.008, -7.285], [-3.142, 5.423, -7.286], [-4.719, -2.722, -5.45], [-6.288, 0.0, -5.449], [-3.16, 0.003, -5.416], [-4.725, 2.728, -5.435], [0.008, 0.002, -5.422], [-1.569, 2.728, -5.443], [-3.146, 5.436, -5.418], [-6.289, -3.628, -4.753], [-1.566, 4.539, -4.75], [-4.725, -0.911, -4.748], [-6.288, 1.812, -4.748], [-1.574, -0.908, -4.755], [-3.146, 1.825, -4.753], [-4.726, 4.54, -4.749], [-6.291, -3.632, -2.798], [-1.573, 4.54, -2.798], [-4.718, -0.908, -2.798], [-6.291, 1.816, -2.798], [-1.573, -0.908, -2.798], [-3.145, 1.816, -2.798], [-4.718, 4.54, -2.798], [-4.718, -2.724, -2.226], [-6.291, 0.0, -2.226], [-3.145, 0.0, -2.226], [-4.718, 2.724, -2.226], [0.0, 0.0, -2.226], [-1.573, 2.724, -2.226], [-3.145, 5.448, -2.226], [-4.718, -2.724, -0.334], [-6.291, 0.0, -0.334], [-3.145, 0.0, -0.334], [-4.718, 2.724, -0.334], [0.0, 0.0, -0.334], [-1.573, 2.724, -0.334], [-3.145, 5.448, -0.334], [-6.291, -3.632, 0.334], [-1.573, 4.54, 0.334], [-4.718, -0.908, 0.334], [-6.291, 1.816, 0.334], [-1.573, -0.908, 0.334], [-3.145, 1.816, 0.334], [-4.718, 4.54, 0.334], [-6.291, -3.632, 2.3], [-1.573, 4.54, 2.3], [-4.718, -0.908, 2.3], [-6.291, 1.816, 2.3], [-1.573, -0.908, 2.3], [-3.145, 1.816, 2.3], [-4.718, 4.54, 2.3], [-4.718, -2.724, 2.872], [-6.291, 0.0, 2.872], [-3.145, 0.0, 2.872], [-4.718, 2.724, 2.872], [0.0, 0.0, 2.872], [-1.573, 2.724, 2.872], [-3.145, 5.448, 2.872], [-4.719, -2.72, 4.774], [-6.295, 0.007, 4.769], [-3.144, 0.001, 4.773], [-4.723, 2.723, 4.772], [-0.0, -0.007, 4.765], [-1.576, 2.729, 4.767], [-3.145, 5.446, 4.766], [-6.297, -3.64, 5.411], [-1.573, 4.545, 5.43], [-4.725, -0.897, 5.424], [-6.295, 1.818, 5.441], [-1.57, -0.914, 5.43], [-3.146, 1.821, 5.425], [-4.713, 4.54, 5.424], [-6.298, -3.65, 7.368], [-1.567, -0.923, 7.396], [-1.571, 4.549, 7.4], [-3.139, 1.826, 7.398], [-4.711, 4.539, 7.395], [-6.295, 1.82, 7.423], [-4.73, -0.889, 7.398], [-4.732, -2.727, 7.889], [-3.129, 0.001, 7.933], [-4.717, 2.725, 7.959], [-1.552, 2.735, 7.939], [-0.014, -0.003, 7.989], [-6.311, 0.008, 7.993], [-3.139, 5.443, 7.994], [-4.763, -2.708, 9.754], [-3.108, 0.011, 9.823], [-1.512, 2.74, 9.833], [-0.038, -0.007, 9.906], [-4.719, 2.722, 9.876], [-3.146, 5.426, 9.912], [-6.361, 0.001, 9.936], [-4.713, -0.898, 10.425], [-4.795, 4.592, 10.495], [-3.058, 1.824, 10.454], [-6.286, -3.629, 10.577], [-6.348, 1.839, 10.608], [-1.602, -0.934, 10.679], [-1.615, 4.495, 10.712], [-4.568, 2.6, 12.113], [-5.621, 0.202, 12.438], [-3.729, -1.611, 12.452], [-4.825, -3.89, 12.519], [-2.052, 3.016, 12.818], [-1.351, -1.067, 13.079], [-3.185, 0.663, 13.191], [-3.784, 4.762, 13.235], [-5.794, -1.962, 13.775], [-6.55, 2.172, 13.788], [-1.377, 5.253, 13.897], [-0.644, 1.175, 13.883], [-4.022, 2.629, 14.65], [-3.197, -1.448, 14.82], [-5.046, 0.31, 14.877], [-5.76, 4.431, 14.929], [-1.574, 3.106, 15.275], [-2.275, 7.204, 15.388], [-2.552, 0.804, 15.624], [-3.324, 4.881, 15.678], [-5.952, 2.269, 16.227], [-5.171, -1.828, 16.231], [-6.324, -4.156, 16.375], [-7.107, -0.085, 16.403], [-3.368, 2.753, 17.136], [-2.556, -1.312, 17.207], [-4.571, 0.408, 17.261], [-5.346, 4.502, 17.291], [-0.828, 3.247, 17.876], [-1.599, 7.342, 17.938], [-1.808, 0.944, 18.22], [-2.604, 5.029, 18.22], [-4.682, -1.724, 18.631], [-5.459, 2.357, 18.627], [-5.676, -4.048, 18.917], [-6.466, 0.06, 18.924], [-2.669, 2.894, 19.557], [-1.882, -1.185, 19.637], [-4.713, 4.655, 19.692], [-3.914, 0.505, 19.687], [-6.494, -2.077, 20.382], [-7.255, 2.016, 20.496], [-1.337, 1.034, 20.667], [-2.113, 5.122, 20.647]]}, "structure_relaxed_in_r2scan": {"lattice_angstrom": [[-1.573, 8.172, 0.0], [-6.291, -5.448, 0.0], [-2.375, -0.499, 35.96]], "species": ["Ni", "Ni", "Ni", "Ni", "Ni", "Ni", "Ni", "Ni", "Ni", "Nb", "Nb", "Ni", "Nb", "Ni", "Nb", "Ni", "N", "N", "N", "N", "N", "N", "N", "Ga", "Ga", "Ga", "Ga", "Ga", "Ga", "Ga", "N", "N", "N", "N", "N", "N", "N", "Al", "Al", "Al", "Al", "Al", "Al", "Al", "N", "N", "N", "N", "N", "N", "N", "Ga", "Ga", "Ga", "Ga", "Ga", "Ga", "Ga", "N", "N", "N", "N", "N", "N", "N", "Al", "Al", "Al", "Al", "Al", "Al", "Al", "N", "N", "N", "N", "N", "N", "N", "Ga", "Ga", "Ga", "Ga", "Ga", "Ga", "Ga", "N", "N", "N", "N", "N", "N", "N", "Al", "Al", "Al", "Al", "Al", "Al", "Al", "N", "N", "N", "N", "N", "N", "N", "Ga", "Ga", "Ga", "Ga", "Ga", "Ga", "Ga", "N", "N", "N", "N", "N", "N", "N", "Al", "Al", "Al", "Al", "Al", "Al", "Al", "N", "N", "N", "N", "N", "N", "N", "Ga", "Ga", "Ga", "Ga", "Ga", "Ga", "Ga", "Ni", "Ni", "Ni", "Ni", "Ni", "Ni", "Nb", "Nb", "Nb", "Nb", "Ni", "Ni", "Ni", "Ni", "Ni", "Ni", "Ni", "Ni", "Ni", "Ni", "Ni", "Ni", "Nb", "Nb", "Nb", "Nb", "Ni", "Ni", "Ni", "Ni", "Ni", "Ni", "Ni", "Ni", "Ni", "Ni", "Ni", "Ni", "Nb", "Nb", "Nb", "Nb", "Ni", "Ni"], "cartesian_positions_angstrom": [[-2.252, 3.031, -14.9], [-1.576, -1.082, -14.71], [-4.204, 4.705, -14.466], [-3.421, 0.774, -14.441], [-6.148, -1.98, -13.877], [-6.842, 2.152, -13.81], [-1.611, 5.232, -13.781], [-0.846, 1.16, -13.734], [-3.596, -1.473, -13.232], [-5.601, 0.208, -12.709], [-4.658, -3.605, -12.647], [-4.536, 2.596, -12.651], [-2.051, 2.93, -12.455], [-3.52, 5.045, -12.317], [-2.338, 7.268, -12.276], [-2.835, 0.517, -12.232], [-6.227, 0.014, -10.67], [-4.75, -2.829, -10.62], [-4.723, 2.74, -10.554], [-1.63, 8.103, -10.465], [-1.586, 2.779, -10.473], [-3.131, 5.528, -10.468], [-3.128, 0.024, -10.399], [-4.699, -0.979, -9.954], [-6.263, 1.825, -9.908], [-4.703, 4.533, -9.888], [-6.324, -3.67, -9.887], [-1.531, 4.625, -9.89], [-3.202, 1.84, -9.827], [-1.64, -0.892, -9.668], [-4.725, -0.924, -7.944], [-6.287, 1.81, -7.916], [-6.294, -3.641, -7.912], [-1.559, 4.556, -7.914], [-4.719, 4.544, -7.902], [-3.15, 1.83, -7.864], [-1.58, -0.911, -7.78], [-4.722, -2.726, -7.335], [-1.567, 2.732, -7.33], [-6.28, -0.001, -7.333], [-4.726, 2.731, -7.317], [-7.846, 2.724, -7.303], [-3.175, 0.008, -7.301], [-3.144, 5.428, -7.296], [-4.719, -2.722, -5.436], [-6.288, 0.0, -5.435], [-3.157, 0.002, -5.414], [-4.724, 2.727, -5.424], [0.007, 0.002, -5.415], [-1.568, 2.726, -5.432], [-3.144, 5.437, -5.411], [-6.289, -3.629, -4.759], [-1.566, 4.538, -4.757], [-4.723, -0.911, -4.755], [-6.288, 1.813, -4.755], [-1.575, -0.908, -4.763], [-3.146, 1.822, -4.762], [-4.724, 4.54, -4.756], [-6.291, -3.632, -2.798], [-1.573, 4.54, -2.798], [-4.718, -0.908, -2.798], [-6.291, 1.816, -2.798], [-1.573, -0.908, -2.798], [-3.145, 1.816, -2.798], [-4.718, 4.54, -2.798], [-4.718, -2.724, -2.226], [-6.291, 0.0, -2.226], [-3.145, 0.0, -2.226], [-4.718, 2.724, -2.226], [0.0, 0.0, -2.226], [-1.573, 2.724, -2.226], [-3.145, 5.448, -2.226], [-4.718, -2.724, -0.334], [-6.291, 0.0, -0.334], [-3.145, 0.0, -0.334], [-4.718, 2.724, -0.334], [0.0, 0.0, -0.334], [-1.573, 2.724, -0.334], [-3.145, 5.448, -0.334], [-6.291, -3.632, 0.334], [-1.573, 4.54, 0.334], [-4.718, -0.908, 0.334], [-6.291, 1.816, 0.334], [-1.573, -0.908, 0.334], [-3.145, 1.816, 0.334], [-4.718, 4.54, 0.334], [-6.291, -3.632, 2.3], [-1.573, 4.54, 2.3], [-4.718, -0.908, 2.3], [-6.291, 1.816, 2.3], [-1.573, -0.908, 2.3], [-3.145, 1.816, 2.3], [-4.718, 4.54, 2.3], [-4.718, -2.724, 2.872], [-6.291, 0.0, 2.872], [-3.145, 0.0, 2.872], [-4.718, 2.724, 2.872], [0.0, 0.0, 2.872], [-1.573, 2.724, 2.872], [-3.145, 5.448, 2.872], [-4.721, -2.723, 4.763], [-6.296, 0.003, 4.758], [-3.143, -0.001, 4.762], [-4.723, 2.722, 4.761], [-0.004, -0.006, 4.756], [-1.574, 2.726, 4.758], [-3.146, 5.448, 4.755], [-6.296, -3.642, 5.422], [-1.577, 4.542, 5.431], [-4.724, -0.9, 5.426], [-6.298, 1.816, 5.437], [-1.572, -0.914, 5.439], [-3.146, 1.818, 5.426], [-4.714, 4.541, 5.425], [-6.299, -3.652, 7.37], [-1.573, -0.922, 7.395], [-1.582, 4.54, 7.383], [-3.145, 1.822, 7.38], [-4.716, 4.542, 7.376], [-6.302, 1.817, 7.394], [-4.731, -0.891, 7.38], [-4.73, -2.724, 7.912], [-3.138, 0.003, 7.953], [-4.726, 2.727, 7.954], [-1.561, 2.727, 7.954], [-0.012, -0.011, 8.007], [-6.317, 0.004, 7.981], [-3.148, 5.438, 8.005], [-4.757, -2.699, 9.768], [-3.126, 0.02, 9.834], [-1.53, 2.721, 9.838], [-0.028, -0.026, 9.914], [-4.731, 2.734, 9.834], [-3.157, 5.422, 9.91], [-6.374, -0.002, 9.877], [-4.748, -0.879, 10.471], [-4.8, 4.576, 10.544], [-3.101, 1.843, 10.485], [-6.28, -3.636, 10.57], [-6.313, 1.811, 10.62], [-1.61, -0.936, 10.68], [-1.61, 4.49, 10.689], [-4.587, 2.613, 12.205], [-5.592, 0.192, 12.534], [-3.696, -1.624, 12.442], [-4.887, -3.915, 12.546], [-2.019, 3.042, 12.838], [-1.361, -1.056, 13.109], [-3.24, 0.663, 13.229], [-3.757, 4.757, 13.287], [-5.736, -1.979, 13.832], [-6.55, 2.164, 13.844], [-1.348, 5.257, 13.942], [-0.654, 1.173, 13.959], [-4.003, 2.633, 14.743], [-3.225, -1.47, 14.864], [-5.034, 0.329, 14.962], [-5.727, 4.414, 14.984], [-1.554, 3.11, 15.319], [-2.302, 7.195, 15.4], [-2.519, 0.798, 15.664], [-3.294, 4.89, 15.727], [-5.959, 2.265, 16.307], [-5.191, -1.845, 16.309], [-6.311, -4.161, 16.422], [-7.088, -0.084, 16.435], [-3.337, 2.755, 17.193], [-2.542, -1.307, 17.242], [-4.503, 0.418, 17.307], [-5.286, 4.514, 17.321], [-0.826, 3.251, 17.927], [-1.604, 7.34, 17.978], [-1.806, 0.944, 18.262], [-2.592, 5.032, 18.256], [-4.658, -1.712, 18.67], [-5.44, 2.372, 18.677], [-5.647, -4.035, 18.941], [-6.433, 0.068, 18.951], [-2.678, 2.904, 19.605], [-1.912, -1.182, 19.688], [-4.692, 4.665, 19.718], [-3.904, 0.522, 19.731], [-6.481, -2.074, 20.407], [-7.238, 2.029, 20.513], [-1.298, 1.048, 20.69], [-2.072, 5.135, 20.67]]}}, {"contact_face": "(011)", "contact_strains_percent": [6.3, -1.3], "area_angstrom2": 60.0, "formula": "Al28Ga34N62Nb18Ni50", "electron_barrier_eV": 1.18, "hole_barrier_eV": 3.0, "interface_energy_J_per_m2": 2.22, "rough_electron_barrier_at_the_opposite_face_eV": 1.5, "k_mesh": [4, 4, 1], "largest_force_eV_per_angstrom": 0.119, "relaxation_settled": true, "thickest_mixed_layer_angstrom": 0.3, "contact_atoms": 68, "contact_atoms_over_3.6_angstrom_from_the_semiconductors": 46, "structure_from_the_learned_potential": {"lattice_angstrom": [[-1.573, 8.172, 0.0], [-6.291, -5.448, 0.0], [-1.767, -2.027, 37.29]], "species": ["Ni", "Ni", "Ni", "Ni", "Ni", "Ni", "Ni", "Ni", "Ni", "Nb", "Nb", "Ni", "Nb", "Ni", "Ni", "Nb", "N", "N", "N", "N", "N", "N", "N", "Ga", "Ga", "Ga", "Ga", "Ga", "Ga", "Ga", "N", "N", "N", "N", "N", "N", "N", "Al", "Al", "Al", "Al", "Al", "Al", "Al", "N", "N", "N", "N", "N", "N", "N", "Ga", "Ga", "Ga", "Ga", "Ga", "Ga", "Ga", "N", "N", "N", "N", "N", "N", "N", "Al", "Al", "Al", "Al", "Al", "Al", "Al", "N", "N", "N", "N", "N", "N", "N", "Ga", "Ga", "Ga", "Ga", "Ga", "Ga", "Ga", "N", "N", "N", "N", "N", "N", "N", "Al", "Al", "Al", "Al", "Al", "Al", "Al", "N", "N", "N", "N", "N", "N", "N", "Ga", "Ga", "Ga", "Ga", "Ga", "Ga", "Ga", "Al", "N", "N", "N", "N", "N", "N", "Al", "Al", "N", "Al", "Al", "Al", "Al", "N", "N", "Ga", "N", "N", "N", "Ga", "N", "Ga", "Ga", "Nb", "Ga", "Ga", "Ni", "Nb", "Ni", "Ni", "Ni", "Ni", "Ni", "Ni", "Ni", "Ni", "Ni", "Ni", "Ni", "Nb", "Nb", "Nb", "Nb", "Ni", "Ni", "Ni", "Ni", "Ni", "Ni", "Ni", "Ni", "Ni", "Ni", "Ni", "Ni", "Nb", "Nb", "Nb", "Nb", "Ni", "Ni", "Ni", "Ni", "Ni", "Ni", "Ni", "Ni", "Ni", "Ni", "Ni", "Ni", "Nb", "Nb", "Nb", "Nb", "Ni", "Ni"], "cartesian_positions_angstrom": [[-6.424, 0.917, -14.879], [-3.322, 3.669, -14.679], [-2.674, 6.216, -14.477], [-5.946, 3.425, -14.452], [-4.825, -0.968, -13.86], [-1.647, 1.729, -13.804], [-4.167, 1.44, -13.747], [-1.032, 4.182, -13.732], [-4.701, 5.224, -13.21], [-2.636, -0.4, -12.706], [-5.527, -3.095, -12.681], [-1.622, 8.054, -12.637], [-6.343, 0.581, -12.415], [-5.368, 2.921, -12.297], [-2.557, 5.62, -12.268], [-2.86, 3.171, -12.186], [-3.104, -0.05, -10.646], [-4.828, -2.747, -10.638], [-6.288, -5.435, -10.571], [-1.647, 2.729, -10.511], [-4.637, 2.749, -10.517], [-6.262, 0.041, -10.458], [-3.116, 5.422, -10.443], [-4.69, -0.949, -9.94], [-4.763, 4.585, -9.909], [-1.523, -0.922, -9.858], [-6.36, -3.653, -9.846], [-6.281, 1.904, -9.813], [-1.545, 4.539, -9.79], [-3.16, 1.707, -9.788], [-4.704, -0.916, -7.963], [-4.731, 4.551, -7.934], [-6.305, -3.634, -7.906], [-1.568, -0.903, -7.905], [-3.153, 1.794, -7.881], [-6.288, 1.833, -7.886], [-1.559, 4.535, -7.868], [-3.152, 5.449, -7.321], [-4.722, -2.721, -7.329], [-6.27, 0.0, -7.322], [-4.72, 2.743, -7.307], [-3.148, -0.025, -7.301], [-1.575, 2.719, -7.293], [-0.006, 0.002, -7.295], [-4.723, -2.722, -5.445], [-6.284, 0.002, -5.441], [-3.15, -0.006, -5.429], [-4.716, 2.731, -5.432], [-0.002, 0.001, -5.423], [-1.576, 2.721, -5.423], [-3.149, 5.449, -5.439], [-6.29, -3.63, -4.749], [-1.572, 4.544, -4.758], [-4.721, -0.911, -4.749], [-6.288, 1.816, -4.753], [-1.574, -0.91, -4.75], [-3.149, 1.814, -4.75], [-4.721, 4.546, -4.753], [-6.291, -3.632, -2.798], [-1.573, 4.54, -2.798], [-4.718, -0.908, -2.798], [-6.291, 1.816, -2.798], [-1.573, -0.908, -2.798], [-3.145, 1.816, -2.798], [-4.718, 4.54, -2.798], [-4.718, -2.724, -2.226], [-6.291, 0.0, -2.226], [-3.145, 0.0, -2.226], [-4.718, 2.724, -2.226], [0.0, 0.0, -2.226], [-1.573, 2.724, -2.226], [-3.145, 5.448, -2.226], [-4.718, -2.724, -0.334], [-6.291, 0.0, -0.334], [-3.145, 0.0, -0.334], [-4.718, 2.724, -0.334], [0.0, 0.0, -0.334], [-1.573, 2.724, -0.334], [-3.145, 5.448, -0.334], [-6.291, -3.632, 0.334], [-1.573, 4.54, 0.334], [-4.718, -0.908, 0.334], [-6.291, 1.816, 0.334], [-1.573, -0.908, 0.334], [-3.145, 1.816, 0.334], [-4.718, 4.54, 0.334], [-6.291, -3.632, 2.3], [-1.573, 4.54, 2.3], [-4.718, -0.908, 2.3], [-6.291, 1.816, 2.3], [-1.573, -0.908, 2.3], [-3.145, 1.816, 2.3], [-4.718, 4.54, 2.3], [-4.718, -2.724, 2.872], [-6.291, 0.0, 2.872], [-3.145, 0.0, 2.872], [-4.718, 2.724, 2.872], [0.0, 0.0, 2.872], [-1.573, 2.724, 2.872], [-3.145, 5.448, 2.872], [-4.718, -2.716, 4.776], [-6.294, -0.007, 4.777], [-3.151, -0.008, 4.792], [-4.713, 2.723, 4.805], [-0.012, -0.002, 4.772], [-1.573, 2.73, 4.781], [-3.139, 5.459, 4.772], [-6.287, -3.634, 5.404], [-1.579, 4.547, 5.433], [-4.729, -0.904, 5.444], [-6.312, 1.805, 5.383], [-1.576, -0.91, 5.445], [-3.125, 1.803, 5.39], [-4.709, 4.567, 5.388], [-4.721, 2.731, 7.692], [-6.284, -3.645, 7.362], [-4.704, 4.545, 7.384], [-6.294, 1.822, 7.382], [-1.582, 4.552, 7.405], [-1.572, -0.916, 7.428], [-4.735, -0.914, 7.442], [-4.718, -2.762, 7.929], [-7.861, 2.729, 7.948], [-3.119, 1.806, 7.479], [-1.504, 2.755, 7.948], [-6.324, 0.026, 7.991], [-3.148, 5.445, 8.024], [-3.147, -0.047, 8.008], [-4.75, -2.842, 9.807], [-7.829, 2.761, 9.842], [-3.272, 2.008, 10.094], [-3.185, 5.484, 9.909], [-6.402, 0.083, 9.866], [-1.483, 2.744, 9.863], [-4.889, -1.026, 10.389], [-3.213, -0.008, 9.927], [-1.526, -0.883, 10.671], [-1.69, 4.568, 10.755], [-6.287, -3.695, 10.831], [-6.318, 1.813, 10.865], [-4.708, 4.818, 11.0], [-4.406, 2.698, 11.881], [-3.52, 0.254, 12.229], [-6.186, -0.255, 12.22], [-6.545, 3.51, 12.736], [-3.643, 6.27, 12.829], [-4.539, -2.123, 12.803], [-1.186, 0.437, 12.886], [-1.956, 4.309, 13.281], [-7.567, 1.307, 13.606], [-5.116, 1.511, 13.723], [-4.448, 4.119, 13.771], [-6.418, -3.202, 14.128], [-3.314, -0.412, 14.478], [-2.704, 2.19, 14.429], [-5.927, -0.739, 14.551], [-3.099, 5.776, 15.181], [-6.377, 3.075, 15.252], [-4.196, -2.575, 15.342], [-1.079, 0.206, 15.349], [-1.509, 3.815, 15.998], [-4.582, 1.074, 16.082], [-4.006, 3.547, 16.225], [-7.098, 0.813, 16.25], [-6.167, -3.457, 16.628], [-2.922, -0.853, 16.82], [-2.339, 1.645, 16.977], [-5.47, -1.088, 17.049], [-2.75, 5.305, 17.618], [-5.869, 2.543, 17.631], [-0.628, -0.304, 17.788], [-3.798, -3.05, 17.789], [-1.045, 3.316, 18.515], [-4.164, 0.584, 18.548], [-3.662, 3.18, 18.64], [-6.806, 0.445, 18.659], [-5.635, -4.079, 19.263], [-2.479, -1.366, 19.329], [-1.84, 1.071, 19.592], [-4.988, -1.646, 19.595], [-5.569, 2.202, 20.024], [-2.43, 4.93, 20.01], [-1.794, 7.359, 20.297], [-4.925, 4.65, 20.295], [-0.586, 2.798, 20.947], [-3.726, 0.075, 21.005], [-6.363, -0.025, 21.074], [-3.257, 2.671, 21.063], [-6.787, 3.598, 21.76], [-3.635, 6.321, 21.868], [-1.513, 0.69, 22.029], [-4.652, -2.04, 22.016]]}, "structure_relaxed_in_r2scan": {"lattice_angstrom": [[-1.573, 8.172, 0.0], [-6.291, -5.448, 0.0], [-1.786, -2.036, 37.267]], "species": ["Ni", "Ni", "Ni", "Ni", "Ni", "Ni", "Ni", "Ni", "Ni", "Nb", "Nb", "Ni", "Nb", "Ni", "Ni", "Nb", "N", "N", "N", "N", "N", "N", "N", "Ga", "Ga", "Ga", "Ga", "Ga", "Ga", "Ga", "N", "N", "N", "N", "N", "N", "N", "Al", "Al", "Al", "Al", "Al", "Al", "Al", "N", "N", "N", "N", "N", "N", "N", "Ga", "Ga", "Ga", "Ga", "Ga", "Ga", "Ga", "N", "N", "N", "N", "N", "N", "N", "Al", "Al", "Al", "Al", "Al", "Al", "Al", "N", "N", "N", "N", "N", "N", "N", "Ga", "Ga", "Ga", "Ga", "Ga", "Ga", "Ga", "N", "N", "N", "N", "N", "N", "N", "Al", "Al", "Al", "Al", "Al", "Al", "Al", "N", "N", "N", "N", "N", "N", "N", "Ga", "Ga", "Ga", "Ga", "Ga", "Ga", "Ga", "Al", "N", "N", "N", "N", "N", "N", "Al", "Al", "N", "Al", "Al", "Al", "Al", "N", "N", "Ga", "N", "N", "N", "Ga", "N", "Ga", "Ga", "Nb", "Ga", "Ga", "Ni", "Nb", "Ni", "Ni", "Ni", "Ni", "Ni", "Ni", "Ni", "Ni", "Ni", "Ni", "Ni", "Nb", "Nb", "Nb", "Nb", "Ni", "Ni", "Ni", "Ni", "Ni", "Ni", "Ni", "Ni", "Ni", "Ni", "Ni", "Ni", "Nb", "Nb", "Nb", "Nb", "Ni", "Ni", "Ni", "Ni", "Ni", "Ni", "Ni", "Ni", "Ni", "Ni", "Ni", "Ni", "Nb", "Nb", "Nb", "Nb", "Ni", "Ni"], "cartesian_positions_angstrom": [[-6.463, 0.979, -14.811], [-3.346, 3.697, -14.687], [-2.711, 6.216, -14.469], [-5.942, 3.447, -14.456], [-4.823, -0.981, -13.842], [-1.624, 1.699, -13.794], [-4.157, 1.439, -13.752], [-1.033, 4.156, -13.758], [-4.695, 5.226, -13.208], [-2.646, -0.391, -12.699], [-5.505, -3.129, -12.686], [-1.571, 7.985, -12.762], [-6.335, 0.5, -12.401], [-5.343, 2.92, -12.306], [-2.548, 5.592, -12.274], [-2.798, 3.135, -12.24], [-3.098, -0.051, -10.628], [-4.823, -2.751, -10.616], [-6.281, -5.427, -10.551], [-1.648, 2.725, -10.485], [-4.657, 2.751, -10.49], [-6.256, 0.042, -10.424], [-3.108, 5.437, -10.425], [-4.682, -0.953, -9.938], [-4.752, 4.589, -9.921], [-1.509, -0.913, -9.868], [-6.359, -3.653, -9.852], [-6.285, 1.913, -9.826], [-1.548, 4.536, -9.801], [-3.17, 1.718, -9.804], [-4.703, -0.915, -7.936], [-4.729, 4.551, -7.913], [-6.304, -3.63, -7.887], [-1.568, -0.9, -7.888], [-3.154, 1.795, -7.869], [-6.29, 1.83, -7.871], [-1.56, 4.534, -7.849], [-3.151, 5.45, -7.33], [-4.721, -2.722, -7.332], [-6.272, 0.001, -7.328], [-4.722, 2.742, -7.319], [-3.146, -0.022, -7.307], [-1.576, 2.72, -7.302], [-0.004, 0.004, -7.304], [-4.722, -2.723, -5.431], [-6.282, 0.001, -5.428], [-3.148, -0.005, -5.417], [-4.715, 2.73, -5.423], [0.0, 0.0, -5.414], [-1.576, 2.72, -5.413], [-3.147, 5.449, -5.428], [-6.29, -3.631, -4.758], [-1.571, 4.543, -4.768], [-4.72, -0.912, -4.757], [-6.287, 1.816, -4.763], [-1.572, -0.911, -4.759], [-3.149, 1.814, -4.758], [-4.719, 4.545, -4.763], [-6.291, -3.632, -2.798], [-1.573, 4.54, -2.798], [-4.718, -0.908, -2.798], [-6.291, 1.816, -2.798], [-1.573, -0.908, -2.798], [-3.145, 1.816, -2.798], [-4.718, 4.54, -2.798], [-4.718, -2.724, -2.226], [-6.291, 0.0, -2.226], [-3.145, 0.0, -2.226], [-4.718, 2.724, -2.226], [0.0, 0.0, -2.226], [-1.573, 2.724, -2.226], [-3.145, 5.448, -2.226], [-4.718, -2.724, -0.334], [-6.291, 0.0, -0.334], [-3.145, 0.0, -0.334], [-4.718, 2.724, -0.334], [0.0, 0.0, -0.334], [-1.573, 2.724, -0.334], [-3.145, 5.448, -0.334], [-6.291, -3.632, 0.334], [-1.573, 4.54, 0.334], [-4.718, -0.908, 0.334], [-6.291, 1.816, 0.334], [-1.573, -0.908, 0.334], [-3.145, 1.816, 0.334], [-4.718, 4.54, 0.334], [-6.291, -3.632, 2.3], [-1.573, 4.54, 2.3], [-4.718, -0.908, 2.3], [-6.291, 1.816, 2.3], [-1.573, -0.908, 2.3], [-3.145, 1.816, 2.3], [-4.718, 4.54, 2.3], [-4.718, -2.724, 2.872], [-6.291, 0.0, 2.872], [-3.145, 0.0, 2.872], [-4.718, 2.724, 2.872], [0.0, 0.0, 2.872], [-1.573, 2.724, 2.872], [-3.145, 5.448, 2.872], [-4.71, -2.724, 4.769], [-6.287, -0.004, 4.77], [-3.145, -0.016, 4.768], [-4.708, 2.719, 4.772], [-0.0, -0.01, 4.767], [-1.561, 2.731, 4.759], [-3.14, 5.447, 4.767], [-6.285, -3.638, 5.414], [-1.572, 4.544, 5.444], [-4.722, -0.911, 5.45], [-6.287, 1.81, 5.42], [-1.573, -0.917, 5.447], [-3.121, 1.802, 5.399], [-4.707, 4.541, 5.424], [-4.674, 2.705, 7.874], [-6.281, -3.647, 7.362], [-4.705, 4.524, 7.397], [-6.272, 1.825, 7.395], [-1.577, 4.549, 7.404], [-1.573, -0.919, 7.416], [-4.735, -0.92, 7.426], [-4.714, -2.763, 7.957], [-7.854, 2.719, 7.952], [-3.092, 1.791, 7.365], [-1.523, 2.738, 7.957], [-6.317, 0.023, 8.019], [-3.152, 5.439, 8.038], [-3.151, -0.024, 7.998], [-4.773, -2.815, 9.829], [-7.842, 2.75, 9.84], [-3.38, 2.048, 10.118], [-3.199, 5.493, 9.912], [-6.404, 0.085, 9.889], [-1.535, 2.73, 9.863], [-4.883, -1.008, 10.46], [-3.242, 0.034, 9.896], [-1.582, -0.868, 10.677], [-1.715, 4.552, 10.756], [-6.321, -3.73, 10.804], [-6.331, 1.81, 10.944], [-4.741, 4.919, 11.076], [-4.43, 2.784, 11.93], [-3.517, 0.333, 12.26], [-6.248, -0.232, 12.238], [-6.598, 3.584, 12.734], [-3.662, 6.394, 12.85], [-4.577, -2.08, 12.853], [-1.191, 0.514, 12.895], [-1.996, 4.345, 13.295], [-7.617, 1.347, 13.637], [-5.21, 1.546, 13.695], [-4.496, 4.222, 13.781], [-6.454, -3.174, 14.185], [-3.386, -0.374, 14.511], [-2.772, 2.248, 14.43], [-5.966, -0.693, 14.548], [-3.146, 5.794, 15.194], [-6.376, 3.092, 15.264], [-4.239, -2.55, 15.353], [-1.103, 0.224, 15.342], [-1.533, 3.848, 16.007], [-4.651, 1.126, 16.079], [-4.042, 3.607, 16.222], [-7.15, 0.835, 16.262], [-6.204, -3.453, 16.649], [-2.964, -0.82, 16.819], [-2.378, 1.665, 16.967], [-5.498, -1.072, 17.034], [-2.794, 5.358, 17.651], [-5.951, 2.605, 17.655], [-0.675, -0.274, 17.783], [-3.83, -3.014, 17.786], [-1.082, 3.34, 18.512], [-4.199, 0.616, 18.544], [-3.676, 3.175, 18.609], [-6.812, 0.439, 18.637], [-5.683, -4.044, 19.268], [-2.528, -1.327, 19.326], [-1.88, 1.102, 19.583], [-5.032, -1.618, 19.583], [-5.596, 2.209, 20.015], [-2.467, 4.944, 20.013], [-1.817, 7.369, 20.269], [-4.959, 4.652, 20.275], [-0.655, 2.853, 20.951], [-3.797, 0.131, 21.004], [-6.401, -0.014, 21.053], [-3.289, 2.706, 21.042], [-6.832, 3.618, 21.731], [-3.677, 6.334, 21.841], [-1.53, 0.679, 21.993], [-4.673, -2.042, 21.986]]}}], "notes_on_the_results": {"notes": ["the search could add or remove atoms at the chemical potentials given, as if from a reservoir, and the interface energy includes what that gained; had the two crystals been their only source, with pure elements left over or the alloy's proportions shifted, the same cells would give 2.19 J/m², or less if those elements reacted in turn"]}, "run_times": ["structure search with the learned potential PET-MAD, 2 runs (186 to 192 atoms): 1,075 to 1,198 s each on 16 vCPUs (AMD EPYC).", "r²SCAN relaxation in our DFT code, 2 runs (186 to 192 atoms): 329 to 902 s each on 16 vCPUs (Intel Xeon).", "r²SCAN single point in our DFT code (186 atoms): 4,194 s on 16 vCPUs (Intel Xeon).", "r²SCAN single point in our DFT code (192 atoms): 584 s on 16 vCPUs (Intel Xeon)."]}